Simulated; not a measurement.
{"formula": "CsBa2Nb3O10", "space_group": "P4/mmm", "property": "infrared spectrum", "method": {"name": "r²SCAN, from the harmonic vibrations at Γ and the Born charges", "program": "dft", "known_error": "In our tests of r²SCAN on 200 measured infrared and Raman lines of 41 crystals, half of the frequencies were within 1.6% and nine in ten within 7%, soft ones worst, but no intensity was compared with a measurement."}, "notes": ["By symmetry, the optical modes are 5A1g + B1g + 6Eg, seen in Raman spectra alone; 7A2u + 9Eu, seen in infrared spectra alone; and 2B2u, seen in neither.", "Only a few kinds of bond are examined in naming a mode's motion, so it may also stretch others.", "The lines are at their harmonic, transverse frequencies. Stability away from Γ wasn't calculated. Intensities are areas, averaged over directions and for a mole of the formula as it's written. A relative one has the largest as 100, and is null where symmetry forbids the line. Brackets give the direction of the field that is absorbed. Only the main shares of the kinetic energy are given.", "The remaining notes are on the crystal's structure and ground state.", "The gap in r²SCAN is typically 20 to 30% too narrow, by our tests."], "values": {"infrared_active_lines": 16, "strongest_line_cm-1": 184, "its_intensity_km_per_mol": 5797, "total_intensity_km_per_mol": 24250, "highest_polar_longitudinal_frequency_cm-1": 947, "lines": [{"frequency_cm-1": 44, "symmetry": "Eu (⊥ c)", "relative_intensity": 2, "raman_active": false, "kinetic_energy": "Cs 72%, Nb 17%"}, {"frequency_cm-1": 50, "symmetry": "A2u (∥ c)", "relative_intensity": 2, "raman_active": false, "kinetic_energy": "Cs 78%"}, {"frequency_cm-1": 59, "symmetry": "Eg", "relative_intensity": null, "raman_active": true, "kinetic_energy": "Nb 48%, Ba 36%, O 16%"}, {"frequency_cm-1": 60, "symmetry": "Eu (⊥ c)", "relative_intensity": 71, "raman_active": false, "kinetic_energy": "Nb 54%, O 35%"}, {"frequency_cm-1": 84, "symmetry": "A1g", "relative_intensity": null, "raman_active": true, "kinetic_energy": "Nb 48%, Ba 29%, O 23%"}, {"frequency_cm-1": 102, "symmetry": "Eu (⊥ c)", "relative_intensity": 73, "raman_active": false, "kinetic_energy": "Nb 52%, O 41%"}, {"frequency_cm-1": 110, "symmetry": "Eg", "relative_intensity": null, "raman_active": true, "kinetic_energy": "Ba 55%, Nb 40%"}, {"frequency_cm-1": 125, "symmetry": "A2u (∥ c)", "relative_intensity": 0, "raman_active": false, "kinetic_energy": "Nb 62%, O 25%"}, {"frequency_cm-1": 127, "symmetry": "Eu (⊥ c)", "relative_intensity": 0, "raman_active": false, "kinetic_energy": "Ba 42%, Nb 32%, O 27%"}, {"frequency_cm-1": 158, "symmetry": "A1g", "relative_intensity": null, "raman_active": true, "kinetic_energy": "Ba 69%, Nb 25%"}, {"frequency_cm-1": 167, "symmetry": "A2u (∥ c)", "relative_intensity": 2, "raman_active": false, "kinetic_energy": "Ba 53%, Nb 30%, O 17%"}, {"frequency_cm-1": 183, "symmetry": "Eg", "relative_intensity": null, "raman_active": true, "kinetic_energy": "O 87%", "motion": "stretches Nb–O"}, {"frequency_cm-1": 184, "symmetry": "Eu (⊥ c)", "relative_intensity": 100, "raman_active": false, "kinetic_energy": "O 85%", "motion": "stretches Nb–O"}, {"frequency_cm-1": 237, "symmetry": "Eu (⊥ c)", "relative_intensity": 4, "raman_active": false, "kinetic_energy": "O 93%"}, {"frequency_cm-1": 237, "symmetry": "Eg", "relative_intensity": null, "raman_active": true, "kinetic_energy": "O 93%"}, {"frequency_cm-1": 246, "symmetry": "Eu (⊥ c)", "relative_intensity": 2, "raman_active": false, "kinetic_energy": "O 99%"}, {"frequency_cm-1": 279, "symmetry": "B2u", "relative_intensity": null, "raman_active": false, "kinetic_energy": "O 100%"}, {"frequency_cm-1": 297, "symmetry": "B1g", "relative_intensity": null, "raman_active": true, "kinetic_energy": "O 100%"}, {"frequency_cm-1": 302, "symmetry": "B2u", "relative_intensity": null, "raman_active": false, "kinetic_energy": "O 100%"}, {"frequency_cm-1": 319, "symmetry": "Eg", "relative_intensity": null, "raman_active": true, "kinetic_energy": "O 100%"}, {"frequency_cm-1": 403, "symmetry": "A2u (∥ c)", "relative_intensity": 20, "raman_active": false, "kinetic_energy": "O 77%, Nb 22%"}, {"frequency_cm-1": 425, "symmetry": "A2u (∥ c)", "relative_intensity": 3, "raman_active": false, "kinetic_energy": "O 91%"}, {"frequency_cm-1": 454, "symmetry": "A1g", "relative_intensity": null, "raman_active": true, "kinetic_energy": "O 87%"}, {"frequency_cm-1": 482, "symmetry": "Eu (⊥ c)", "relative_intensity": 41, "raman_active": false, "kinetic_energy": "O 100%", "motion": "stretches Nb–O"}, {"frequency_cm-1": 483, "symmetry": "Eg", "relative_intensity": null, "raman_active": true, "kinetic_energy": "O 100%", "motion": "stretches Nb–O"}, {"frequency_cm-1": 553, "symmetry": "Eu (⊥ c)", "relative_intensity": 45, "raman_active": false, "kinetic_energy": "O 100%", "motion": "stretches Nb–O"}, {"frequency_cm-1": 592, "symmetry": "A2u (∥ c)", "relative_intensity": 35, "raman_active": false, "kinetic_energy": "O 78%, Nb 22%", "motion": "stretches Nb–O"}, {"frequency_cm-1": 659, "symmetry": "A1g", "relative_intensity": null, "raman_active": true, "kinetic_energy": "O 99%", "motion": "stretches Nb–O"}, {"frequency_cm-1": 904, "symmetry": "A2u (∥ c)", "relative_intensity": 19, "raman_active": false, "kinetic_energy": "O 85%", "motion": "stretches Nb–O"}, {"frequency_cm-1": 951, "symmetry": "A1g", "relative_intensity": null, "raman_active": true, "kinetic_energy": "O 85%, Nb 15%", "motion": "stretches Nb–O"}]}, "structure": {"cell": {"a": 3.977, "c": 15.78}, "sites": [["Cs", "1a", 0, 0, 0], ["Ba", "2g", 0, 0, 0.3566], ["Nb", "1d", 0.5, 0.5, 0.5], ["Nb", "2h", 0.5, 0.5, 0.2101], ["O", "2e", 0, 0.5, 0.5], ["O", "2h", 0.5, 0.5, 0.0991], ["O", "2h", 0.5, 0.5, 0.3755], ["O", "4i", 0, 0.5, 0.2349]], "relaxed_in": "r²SCAN", "starting_structure": "a measured one from the Crystallography Open Database"}, "ground_state": {"method": "r²SCAN", "program": "dft", "energy_above_hull_meV_per_atom": 0, "magnetic_order": "none"}, "notes_on_the_results": {"notes": ["The Born charges, as means over directions and each element's atoms, are 1.54 for Cs, 2.61 for Ba, 6.86 for Nb and −2.73 for O. A line's dipole needn't follow from the mean Born charges, since their principal values run from 5.03 to 8.41 for Nb and from −6.33 to −1.09 for O."]}, "run_times": {"this_property": ["r²SCAN DFPT Γ-point phonons, permittivity and Born charges with their ground state (16 atoms, 64 k-points, further k-points of its own for the field's response): 53 s on 16 vCPUs (AMD EPYC)."]}}